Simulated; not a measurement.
{"material": "amorphous Hf₀.₉Y₀.₁O₁.₆₇N₀.₁₉ on 4H-SiC", "family": "amorphous insulators on GaN and silicon carbide", "design": {"channel": "4H-SiC", "host": "Hf", "guest": "Y", "share": 0.1, "nitrogen": 0.1}, "what": "one periodic stack of partly crystallised Hf₀.₉Y₀.₁O₁.₆₇N₀.₁₉ and 4H-SiC(0001), with two interfaces", "formula": "Hf29Y3C120H24N7O64Si120", "method": "Quenched from the melt with the learned potential PET-MAD, and partly relaxed in r²SCAN with the channel's inner planes held. The barriers use this stack's line-up, HSE06 edges for the channel, and dielectric-dependent PBE0 edges for the vibrating glass. The channel is two mirrored halves, whose backs are capped with hydrogen and face each other across a gap.", "check_against_measurements": {"summary": "Barriers for holes were compared with 18 photoemission values from three groups, mostly of simple oxides on GaN. A change of insulator within one group's values was 0.63 eV off, against 1.03 eV for predicting no change, but among the metal oxides alone it was hardly better than predicting no change. Barriers for electrons failed the same check (1.6 eV off, no better than no change), and oxynitrides, the interface's own dipole and the other properties are unchecked.", "properties": {"barrier for holes": {"bar": "missed, with an error in a change of 0.63 eV, where 0.5 was allowed and predicting no change gives 1.03", "least_change_taken_as_resolved": "0.65 eV"}}, "failed": {"barrier for electrons": "an error in a change of 1.63 eV, against a bar of 0.50 and 1.60 for predicting no change"}}, "known_limit": "Against 12 measured cases on GaN and SiC, ten of this method's conduction edges were within about 0.8 eV, as often high as low. MgO's was about 3 eV too low, and that of an oxide of Al and Ti 1.5 eV too high. So a change in the barrier for electrons between insulators was no better than predicting none.", "caveats": ["By our own rule, a cell is partly crystallised if its cations' strongest Bragg peak is over half a perfect crystal's. Glassy ones have 0.15 to 0.4 of it, and some lie between.", "The hybrid's gaps of these glasses can miss those of real films by about 2 eV either way. Silica's is 9.9 eV against a measured 8.9 (Afanas'ev and Stesmans, 2000), and MgO's barriers on GaN are 2.3 eV for holes and 0.1 for electrons, against a measured 1.2 and 2.8 (Supardan and colleagues, 2019)."], "against_photoemission": "This very pair wasn't compared. In the check's HfO₂ on 4H-SiC, the insulator's conduction edge over the channel's valence edge is 0.23 eV above one group's measured value, and the barrier for holes is 0.57 eV above one group's measured value. Nitrogen moves the valence edge, and this design may miss by another amount.", "quench_ps": 13.8, "partly_crystallised": true, "strongest_bragg_peak_of_the_cations": 0.559, "barriers_ev": {"electrons": 0.891, "holes": 1.215}, "r2scan_gap_at_one_k_point_ev": 2.87, "largest_force_left_ev_angstrom": 0.082, "structure_from_learned_potential": {"lattice_angstrom": [[9.228, 5.328, 0.0], [-9.228, 5.328, 0.0], [0.0, 0.0, 43.796]], "sites_fractional": [["Si", 0.0032, 0.5026, 0.6264], ["Si", 0.1702, 0.839, 0.6252], ["Si", 0.0023, 0.0015, 0.6254], ["Si", 0.1717, 0.3377, 0.6257], ["Si", 0.3371, 0.673, 0.6269], ["Si", 0.3396, 0.1728, 0.6256], ["Si", 0.506, 0.5064, 0.6253], ["Si", 0.6714, 0.8369, 0.6253], ["Si", 0.505, 0.0044, 0.6253], ["Si", 0.6718, 0.3385, 0.6265], ["Si", 0.8381, 0.6683, 0.6248], ["Si", 0.8382, 0.1725, 0.6267], ["C", 0.1695, 0.6701, 0.6121], ["C", 0.3383, 0.0048, 0.6115], ["C", 0.1696, 0.1695, 0.6119], ["C", 0.3375, 0.5053, 0.612], ["C", 0.5042, 0.8366, 0.6116], ["C", 0.5056, 0.3395, 0.6115], ["C", 0.6713, 0.671, 0.6112], ["C", 0.8364, 0.0039, 0.6117], ["C", 0.6704, 0.1708, 0.6118], ["C", 0.8379, 0.5024, 0.6113], ["C", 0.0033, 0.8366, 0.611], ["C", 0.005, 0.3372, 0.6117], ["Si", 0.1669, 0.6669, 0.5686], ["Si", 0.3343, 0.0009, 0.5682], ["Si", 0.1669, 0.1671, 0.5684], ["Si", 0.3338, 0.5009, 0.5684], ["Si", 0.5006, 0.8337, 0.5683], ["Si", 0.5011, 0.3345, 0.5683], ["Si", 0.6672, 0.6673, 0.568], ["Si", 0.8336, 0.0007, 0.5684], ["Si", 0.6672, 0.1674, 0.5685], ["Si", 0.8341, 0.5001, 0.5683], ["Si", 0.0005, 0.8338, 0.568], ["Si", 0.0007, 0.3339, 0.5685], ["C", 0.1667, 0.5, 0.554], ["C", 0.3333, 0.8333, 0.554], ["C", 0.1667, 1.0, 0.554], ["C", 0.3333, 0.3333, 0.554], ["C", 0.5, 0.6667, 0.554], ["C", 0.5, 0.1667, 0.554], ["C", 0.6667, 0.5, 0.554], ["C", 0.8333, 0.8333, 0.554], ["C", 0.6667, 1.0, 0.554], ["C", 0.8333, 0.3333, 0.554], ["C", 0.0, 0.6667, 0.554], ["C", 0.0, 0.1667, 0.554], ["Si", 0.1667, 0.5, 0.5107], ["Si", 0.3333, 0.8333, 0.5107], ["Si", 0.1667, 1.0, 0.5107], ["Si", 0.3333, 0.3333, 0.5107], ["Si", 0.5, 0.6667, 0.5107], ["Si", 0.5, 0.1667, 0.5107], ["Si", 0.6667, 0.5, 0.5107], ["Si", 0.8333, 0.8333, 0.5107], ["Si", 0.6667, 1.0, 0.5107], ["Si", 0.8333, 0.3333, 0.5107], ["Si", 0.0, 0.6667, 0.5107], ["Si", 0.0, 0.1667, 0.5107], ["C", 0.1667, 0.6667, 0.4963], ["C", 0.3333, 0.0, 0.4963], ["C", 0.1667, 0.1667, 0.4963], ["C", 0.3333, 0.5, 0.4963], ["C", 0.5, 0.8333, 0.4963], ["C", 0.5, 0.3333, 0.4963], ["C", 0.6667, 0.6667, 0.4963], ["C", 0.8333, 0.0, 0.4963], ["C", 0.6667, 0.1667, 0.4963], ["C", 0.8333, 0.5, 0.4963], ["C", 0.0, 0.8333, 0.4963], ["C", 0.0, 0.3333, 0.4963], ["Si", 0.1667, 0.6667, 0.4532], ["Si", 0.3333, 0.0, 0.4532], ["Si", 0.1667, 0.1667, 0.4532], ["Si", 0.3333, 0.5, 0.4532], ["Si", 0.5, 0.8333, 0.4532], ["Si", 0.5, 0.3333, 0.4532], ["Si", 0.6667, 0.6667, 0.4532], ["Si", 0.8333, 0.0, 0.4532], ["Si", 0.6667, 0.1667, 0.4532], ["Si", 0.8333, 0.5, 0.4532], ["Si", 0.0, 0.8333, 0.4532], ["Si", 0.0, 0.3333, 0.4532], ["C", 1.0, 0.5, 0.439], ["C", 0.1667, 0.8333, 0.439], ["C", 0.0, 0.0, 0.439], ["C", 0.1667, 0.3333, 0.439], ["C", 0.3333, 0.6667, 0.439], ["C", 0.3333, 0.1667, 0.439], ["C", 0.5, 0.5, 0.439], ["C", 0.6667, 0.8333, 0.439], ["C", 0.5, 1.0, 0.439], ["C", 0.6667, 0.3333, 0.439], ["C", 0.8333, 0.6667, 0.439], ["C", 0.8333, 0.1667, 0.439], ["Si", 1.0, 0.5, 0.3958], ["Si", 0.1667, 0.8333, 0.3958], ["Si", 0.0, 0.0, 0.3958], ["Si", 0.1667, 0.3333, 0.3958], ["Si", 0.3333, 0.6667, 0.3958], ["Si", 0.3333, 0.1667, 0.3958], ["Si", 0.5, 0.5, 0.3958], ["Si", 0.6667, 0.8333, 0.3958], ["Si", 0.5, 1.0, 0.3958], ["Si", 0.6667, 0.3333, 0.3958], ["Si", 0.8333, 0.6667, 0.3958], ["Si", 0.8333, 0.1667, 0.3958], ["C", 0.1667, 0.6667, 0.3814], ["C", 0.3333, 0.0, 0.3814], ["C", 0.1667, 0.1667, 0.3814], ["C", 0.3333, 0.5, 0.3814], ["C", 0.5, 0.8333, 0.3814], ["C", 0.5, 0.3333, 0.3814], ["C", 0.6667, 0.6667, 0.3814], ["C", 0.8333, 0.0, 0.3814], ["C", 0.6667, 0.1667, 0.3814], ["C", 0.8333, 0.5, 0.3814], ["C", 0.0, 0.8333, 0.3814], ["C", 0.0, 0.3333, 0.3814], ["H", 0.1667, 0.6667, 0.3569], ["H", 0.3333, 0.0, 0.3569], ["H", 0.1667, 0.1667, 0.3569], ["H", 0.3333, 0.5, 0.3569], ["H", 0.5, 0.8333, 0.3569], ["H", 0.5, 0.3333, 0.3569], ["H", 0.6667, 0.6667, 0.3569], ["H", 0.8333, 0.0, 0.3569], ["H", 0.6667, 0.1667, 0.3569], ["H", 0.8333, 0.5, 0.3569], ["H", 0.0, 0.8333, 0.3569], ["H", 0.0, 0.3333, 0.3569], ["Si", 0.996, 0.4974, 0.0006], ["Si", 0.1641, 0.8304, 0.9985], ["Si", 0.995, 0.996, 0.9993], ["Si", 0.1676, 0.3318, 0.0009], ["Si", 0.3298, 0.6633, 0.9997], ["Si", 0.3289, 0.1617, 0.0003], ["Si", 0.5015, 0.5019, 0.0003], ["Si", 0.6642, 0.8315, 0.0004], ["Si", 0.4979, 0.9968, 0.9998], ["Si", 0.6639, 0.3294, 0.9983], ["Si", 0.831, 0.666, 0.9999], ["Si", 0.8305, 0.1664, 0.9986], ["C", 0.1634, 0.6643, 0.0139], ["C", 0.3305, 0.9964, 0.0139], ["C", 0.1627, 0.1628, 0.0141], ["C", 0.3326, 0.4995, 0.0146], ["C", 0.4966, 0.8297, 0.0141], ["C", 0.4977, 0.3303, 0.0133], ["C", 0.6674, 0.667, 0.0149], ["C", 0.8317, 0.0004, 0.0136], ["C", 0.6643, 0.1644, 0.0138], ["C", 0.83, 0.4979, 0.0135], ["C", 0.9989, 0.8318, 0.0139], ["C", 0.9989, 0.3322, 0.0137], ["Si", 0.1661, 0.6664, 0.0573], ["Si", 0.3328, 0.9993, 0.0572], ["Si", 0.1658, 0.1657, 0.0575], ["Si", 0.3333, 0.5003, 0.0576], ["Si", 0.4993, 0.8326, 0.0574], ["Si", 0.4998, 0.3325, 0.057], ["Si", 0.6671, 0.6669, 0.0577], ["Si", 0.8332, 0.0004, 0.0571], ["Si", 0.6662, 0.1663, 0.0571], ["Si", 0.8326, 0.4996, 0.0572], ["Si", 1.0, 0.8332, 0.0572], ["Si", 0.9997, 0.3331, 0.0573], ["C", 0.1667, 0.5, 0.0717], ["C", 0.3333, 0.8333, 0.0717], ["C", 0.1667, 1.0, 0.0717], ["C", 0.3333, 0.3333, 0.0717], ["C", 0.5, 0.6667, 0.0717], ["C", 0.5, 0.1667, 0.0717], ["C", 0.6667, 0.5, 0.0717], ["C", 0.8333, 0.8333, 0.0717], ["C", 0.6667, 1.0, 0.0717], ["C", 0.8333, 0.3333, 0.0717], ["C", 0.0, 0.6667, 0.0717], ["C", 0.0, 0.1667, 0.0717], ["Si", 0.1667, 0.5, 0.115], ["Si", 0.3333, 0.8333, 0.115], ["Si", 0.1667, 1.0, 0.115], ["Si", 0.3333, 0.3333, 0.115], ["Si", 0.5, 0.6667, 0.115], ["Si", 0.5, 0.1667, 0.115], ["Si", 0.6667, 0.5, 0.115], ["Si", 0.8333, 0.8333, 0.115], ["Si", 0.6667, 1.0, 0.115], ["Si", 0.8333, 0.3333, 0.115], ["Si", 0.0, 0.6667, 0.115], ["Si", 0.0, 0.1667, 0.115], ["C", 0.1667, 0.6667, 0.1294], ["C", 0.3333, 0.0, 0.1294], ["C", 0.1667, 0.1667, 0.1294], ["C", 0.3333, 0.5, 0.1294], ["C", 0.5, 0.8333, 0.1294], ["C", 0.5, 0.3333, 0.1294], ["C", 0.6667, 0.6667, 0.1294], ["C", 0.8333, 0.0, 0.1294], ["C", 0.6667, 0.1667, 0.1294], ["C", 0.8333, 0.5, 0.1294], ["C", 0.0, 0.8333, 0.1294], ["C", 0.0, 0.3333, 0.1294], ["Si", 0.1667, 0.6667, 0.1725], ["Si", 0.3333, 0.0, 0.1725], ["Si", 0.1667, 0.1667, 0.1725], ["Si", 0.3333, 0.5, 0.1725], ["Si", 0.5, 0.8333, 0.1725], ["Si", 0.5, 0.3333, 0.1725], ["Si", 0.6667, 0.6667, 0.1725], ["Si", 0.8333, 0.0, 0.1725], ["Si", 0.6667, 0.1667, 0.1725], ["Si", 0.8333, 0.5, 0.1725], ["Si", 0.0, 0.8333, 0.1725], ["Si", 0.0, 0.3333, 0.1725], ["C", 1.0, 0.5, 0.1867], ["C", 0.1667, 0.8333, 0.1867], ["C", 0.0, 0.0, 0.1867], ["C", 0.1667, 0.3333, 0.1867], ["C", 0.3333, 0.6667, 0.1867], ["C", 0.3333, 0.1667, 0.1867], ["C", 0.5, 0.5, 0.1867], ["C", 0.6667, 0.8333, 0.1867], ["C", 0.5, 1.0, 0.1867], ["C", 0.6667, 0.3333, 0.1867], ["C", 0.8333, 0.6667, 0.1867], ["C", 0.8333, 0.1667, 0.1867], ["Si", 1.0, 0.5, 0.23], ["Si", 0.1667, 0.8333, 0.23], ["Si", 0.0, 0.0, 0.23], ["Si", 0.1667, 0.3333, 0.23], ["Si", 0.3333, 0.6667, 0.23], ["Si", 0.3333, 0.1667, 0.23], ["Si", 0.5, 0.5, 0.23], ["Si", 0.6667, 0.8333, 0.23], ["Si", 0.5, 1.0, 0.23], ["Si", 0.6667, 0.3333, 0.23], ["Si", 0.8333, 0.6667, 0.23], ["Si", 0.8333, 0.1667, 0.23], ["C", 0.1667, 0.6667, 0.2444], ["C", 0.3333, 0.0, 0.2444], ["C", 0.1667, 0.1667, 0.2444], ["C", 0.3333, 0.5, 0.2444], ["C", 0.5, 0.8333, 0.2444], ["C", 0.5, 0.3333, 0.2444], ["C", 0.6667, 0.6667, 0.2444], ["C", 0.8333, 0.0, 0.2444], ["C", 0.6667, 0.1667, 0.2444], ["C", 0.8333, 0.5, 0.2444], ["C", 0.0, 0.8333, 0.2444], ["C", 0.0, 0.3333, 0.2444], ["H", 0.1667, 0.6667, 0.2688], ["H", 0.3333, 0.0, 0.2688], ["H", 0.1667, 0.1667, 0.2688], ["H", 0.3333, 0.5, 0.2688], ["H", 0.5, 0.8333, 0.2688], ["H", 0.5, 0.3333, 0.2688], ["H", 0.6667, 0.6667, 0.2688], ["H", 0.8333, 0.0, 0.2688], ["H", 0.6667, 0.1667, 0.2688], ["H", 0.8333, 0.5, 0.2688], ["H", 0.0, 0.8333, 0.2688], ["H", 0.0, 0.3333, 0.2688], ["O", 0.182, 0.3437, 0.6641], ["O", 0.5091, 0.5175, 0.6635], ["N", 0.3407, 0.0955, 0.8376], ["Hf", 0.985, 0.6582, 0.9321], ["Hf", 0.3811, 0.3424, 0.6933], ["Hf", 0.8671, 0.8182, 0.6921], ["O", 0.1671, 0.1608, 0.9063], ["O", 0.0394, 0.5781, 0.7814], ["O", 0.4878, 0.9821, 0.9626], ["O", 0.8764, 0.6997, 0.7752], ["O", 0.5128, 0.3279, 0.8995], ["O", 0.6871, 0.7036, 0.7216], ["O", 0.7137, 0.0003, 0.7645], ["O", 0.8241, 0.4907, 0.9073], ["O", 0.3558, 0.9738, 0.7298], ["O", 0.8196, 0.6716, 0.8443], ["Hf", 0.6826, 0.0252, 0.692], ["Hf", 0.658, 0.9822, 0.8769], ["O", 0.9912, 0.4941, 0.9613], ["O", 0.3133, 0.6596, 0.9616], ["O", 0.9992, 0.3502, 0.7143], ["Hf", 0.8199, 0.8656, 0.8318], ["O", 0.8378, 0.6735, 0.9617], ["Hf", 0.0179, 0.6821, 0.7473], ["O", 0.308, 0.4848, 0.9077], ["Hf", 0.487, 0.6266, 0.8149], ["Y", 0.0259, 0.1716, 0.6972], ["O", 0.2167, 0.175, 0.7172], ["Hf", 0.8201, 0.3589, 0.6965], ["O", 0.6492, 0.1478, 0.899], ["Hf", 0.1747, 0.5148, 0.6951], ["O", 0.3497, 0.1904, 0.6623], ["O", 0.8218, 0.9836, 0.9043], ["O", 0.5139, 0.5192, 0.8519], ["Hf", 0.5223, 0.9709, 0.7603], ["O", 0.6545, 0.6511, 0.9035], ["Hf", 0.7928, 0.8217, 0.9319], ["O", 0.4218, 0.8152, 0.7922], ["O", 0.1543, 0.6425, 0.9093], ["Hf", 0.683, 0.5017, 0.8756], ["O", 0.8255, 0.0608, 0.8482], ["O", 0.4744, 0.4552, 0.7928], ["Hf", 0.463, 0.1398, 0.876], ["O", 0.6773, 0.1708, 0.718], ["Y", 0.6591, 0.5321, 0.7587], ["Hf", 0.3438, 0.1423, 0.7464], ["Hf", 0.5067, 0.6746, 0.6953], ["O", 0.6732, 0.8336, 0.664], ["O", 0.8468, 0.5219, 0.7251], ["Hf", 0.1561, 0.0005, 0.9321], ["O", 0.8332, 0.9811, 0.7138], ["O", 0.6735, 0.3265, 0.9611], ["O", 0.5051, 0.9949, 0.6636], ["O", 0.0264, 0.9971, 0.8509], ["Hf", 0.3094, 0.8517, 0.8255], ["O", 0.0031, 0.4946, 0.6643], ["O", 0.4948, 0.8177, 0.9051], ["O", 0.6115, 0.3179, 0.8491], ["O", 0.4998, 0.1373, 0.7779], ["Y", 0.3799, 0.3473, 0.9332], ["O", 0.1785, 0.3374, 0.9632], ["O", 0.4985, 0.3281, 0.7279], ["N", 0.8372, 0.1756, 0.6656], ["Hf", 0.0967, 0.4993, 0.8639], ["Hf", 0.1567, 0.0367, 0.8133], ["O", 0.6173, 0.7954, 0.8513], ["O", 0.1798, 0.8517, 0.6625], ["O", 0.3206, 0.9884, 0.9081], ["Hf", 0.1434, 0.4627, 0.9343], ["O", 0.9973, 0.852, 0.726], ["O", 0.8414, 0.6724, 0.6619], ["O", 0.6696, 0.8308, 0.9634], ["Hf", 0.7903, 0.2893, 0.9293], ["Hf", 0.467, 0.6368, 0.8831], ["O", 0.1236, 0.6964, 0.8415], ["O", 0.1881, 0.8894, 0.7929], ["O", 0.2809, 0.1939, 0.7844], ["O", 0.9932, 0.9923, 0.6633], ["O", 0.8318, 0.1815, 0.9614], ["Hf", 0.8111, 0.8826, 0.7606], ["O", 0.1188, 0.3319, 0.8508], ["O", 0.7104, 0.4239, 0.795], ["O", 0.9879, 0.9813, 0.9612], ["Hf", 0.5007, 0.2847, 0.8098], ["O", 0.91, 0.4378, 0.8451], ["N", 0.344, 0.4995, 0.7136], ["Hf", 0.3504, 0.8392, 0.934], ["O", 0.3097, 0.1508, 0.9624], ["O", 0.9796, 0.8241, 0.912], ["Hf", 0.3214, 0.8538, 0.6912], ["O", 0.3318, 0.6336, 0.8476], ["O", 0.5048, 0.8488, 0.717], ["Hf", 0.0148, 0.1636, 0.8774], ["O", 0.6839, 0.3476, 0.6635], ["O", 0.1738, 0.6823, 0.7167], ["O", 0.9527, 0.9807, 0.7937], ["N", 0.6724, 0.7506, 0.7929], ["O", 0.5073, 0.5101, 0.9638], ["N", 0.9888, 0.3348, 0.9038], ["Hf", 0.9102, 0.5731, 0.8144], ["N", 0.1633, 0.8253, 0.9586], ["O", 0.4846, 0.9706, 0.8544], ["N", 0.3408, 0.6833, 0.6665]]}, "structure_after_r2scan": {"lattice_angstrom": [[9.228, 5.328, 0.0], [-9.228, 5.328, 0.0], [0.0, 0.0, 43.796]], "sites_fractional": [["Si", 0.0006, 0.5022, 0.6261], ["Si", 0.1682, 0.8381, 0.625], ["Si", 0.0005, 0.0013, 0.6254], ["Si", 0.1698, 0.337, 0.6254], ["Si", 0.3353, 0.6731, 0.627], ["Si", 0.3376, 0.1717, 0.6252], ["Si", 0.5044, 0.5069, 0.6249], ["Si", 0.6693, 0.8364, 0.6249], ["Si", 0.5024, 0.0035, 0.6251], ["Si", 0.6688, 0.3373, 0.626], ["Si", 0.8357, 0.6677, 0.6247], ["Si", 0.8358, 0.1719, 0.6266], ["C", 0.1675, 0.6695, 0.612], ["C", 0.3364, 0.004, 0.6112], ["C", 0.1678, 0.1688, 0.6118], ["C", 0.3356, 0.5049, 0.6119], ["C", 0.5025, 0.8364, 0.6115], ["C", 0.5035, 0.3393, 0.6113], ["C", 0.6698, 0.6708, 0.611], ["C", 0.835, 0.0036, 0.6116], ["C", 0.6682, 0.17, 0.6116], ["C", 0.8355, 0.5019, 0.6112], ["C", 0.0015, 0.8361, 0.611], ["C", 0.0031, 0.3367, 0.6116], ["Si", 0.1666, 0.6667, 0.5686], ["Si", 0.3341, 0.0008, 0.5682], ["Si", 0.1665, 0.1668, 0.5684], ["Si", 0.3334, 0.5009, 0.5685], ["Si", 0.5002, 0.8336, 0.5683], ["Si", 0.5009, 0.3345, 0.5683], ["Si", 0.6671, 0.6673, 0.568], ["Si", 0.8334, 0.0007, 0.5684], ["Si", 0.6669, 0.1671, 0.5685], ["Si", 0.8338, 0.5001, 0.5683], ["Si", 0.0002, 0.8337, 0.5681], ["Si", 0.0004, 0.3337, 0.5685], ["C", 0.1667, 0.5, 0.554], ["C", 0.3333, 0.8333, 0.554], ["C", 0.1667, 1.0, 0.554], ["C", 0.3333, 0.3333, 0.554], ["C", 0.5, 0.6667, 0.554], ["C", 0.5, 0.1667, 0.554], ["C", 0.6667, 0.5, 0.554], ["C", 0.8333, 0.8333, 0.554], ["C", 0.6667, 1.0, 0.554], ["C", 0.8333, 0.3333, 0.554], ["C", 0.0, 0.6667, 0.554], ["C", 0.0, 0.1667, 0.554], ["Si", 0.1667, 0.5, 0.5107], ["Si", 0.3333, 0.8333, 0.5107], ["Si", 0.1667, 1.0, 0.5107], ["Si", 0.3333, 0.3333, 0.5107], ["Si", 0.5, 0.6667, 0.5107], ["Si", 0.5, 0.1667, 0.5107], ["Si", 0.6667, 0.5, 0.5107], ["Si", 0.8333, 0.8333, 0.5107], ["Si", 0.6667, 1.0, 0.5107], ["Si", 0.8333, 0.3333, 0.5107], ["Si", 0.0, 0.6667, 0.5107], ["Si", 0.0, 0.1667, 0.5107], ["C", 0.1667, 0.6667, 0.4963], ["C", 0.3333, 0.0, 0.4963], ["C", 0.1667, 0.1667, 0.4963], ["C", 0.3333, 0.5, 0.4963], ["C", 0.5, 0.8333, 0.4963], ["C", 0.5, 0.3333, 0.4963], ["C", 0.6667, 0.6667, 0.4963], ["C", 0.8333, 0.0, 0.4963], ["C", 0.6667, 0.1667, 0.4963], ["C", 0.8333, 0.5, 0.4963], ["C", 0.0, 0.8333, 0.4963], ["C", 0.0, 0.3333, 0.4963], ["Si", 0.1667, 0.6667, 0.4532], ["Si", 0.3333, 0.0, 0.4532], ["Si", 0.1667, 0.1667, 0.4532], ["Si", 0.3333, 0.5, 0.4532], ["Si", 0.5, 0.8333, 0.4532], ["Si", 0.5, 0.3333, 0.4532], ["Si", 0.6667, 0.6667, 0.4532], ["Si", 0.8333, 0.0, 0.4532], ["Si", 0.6667, 0.1667, 0.4532], ["Si", 0.8333, 0.5, 0.4532], ["Si", 0.0, 0.8333, 0.4532], ["Si", 0.0, 0.3333, 0.4532], ["C", 1.0, 0.5, 0.439], ["C", 0.1667, 0.8333, 0.439], ["C", 0.0, 0.0, 0.439], ["C", 0.1667, 0.3333, 0.439], ["C", 0.3333, 0.6667, 0.439], ["C", 0.3333, 0.1667, 0.439], ["C", 0.5, 0.5, 0.439], ["C", 0.6667, 0.8333, 0.439], ["C", 0.5, 1.0, 0.439], ["C", 0.6667, 0.3333, 0.439], ["C", 0.8333, 0.6667, 0.439], ["C", 0.8333, 0.1667, 0.439], ["Si", 1.0, 0.5, 0.3958], ["Si", 0.1667, 0.8333, 0.3958], ["Si", 0.0, 0.0, 0.3958], ["Si", 0.1667, 0.3333, 0.3958], ["Si", 0.3333, 0.6667, 0.3958], ["Si", 0.3333, 0.1667, 0.3958], ["Si", 0.5, 0.5, 0.3958], ["Si", 0.6667, 0.8333, 0.3958], ["Si", 0.5, 1.0, 0.3958], ["Si", 0.6667, 0.3333, 0.3958], ["Si", 0.8333, 0.6667, 0.3958], ["Si", 0.8333, 0.1667, 0.3958], ["C", 0.1667, 0.6667, 0.3814], ["C", 0.3333, 0.0, 0.3814], ["C", 0.1667, 0.1667, 0.3814], ["C", 0.3333, 0.5, 0.3814], ["C", 0.5, 0.8333, 0.3814], ["C", 0.5, 0.3333, 0.3814], ["C", 0.6667, 0.6667, 0.3814], ["C", 0.8333, 0.0, 0.3814], ["C", 0.6667, 0.1667, 0.3814], ["C", 0.8333, 0.5, 0.3814], ["C", 0.0, 0.8333, 0.3814], ["C", 0.0, 0.3333, 0.3814], ["H", 0.1667, 0.6667, 0.3569], ["H", 0.3333, 0.0, 0.3569], ["H", 0.1667, 0.1667, 0.3569], ["H", 0.3333, 0.5, 0.3569], ["H", 0.5, 0.8333, 0.3569], ["H", 0.5, 0.3333, 0.3569], ["H", 0.6667, 0.6667, 0.3569], ["H", 0.8333, 0.0, 0.3569], ["H", 0.6667, 0.1667, 0.3569], ["H", 0.8333, 0.5, 0.3569], ["H", 0.0, 0.8333, 0.3569], ["H", 0.0, 0.3333, 0.3569], ["Si", 0.996, 0.4949, 0.0012], ["Si", 0.1638, 0.8283, 0.9989], ["Si", 0.994, 0.9935, 0.9997], ["Si", 0.1667, 0.3291, 0.0014], ["Si", 0.3288, 0.6609, 0.0002], ["Si", 0.3278, 0.1594, 0.0007], ["Si", 0.5004, 0.4999, 0.0005], ["Si", 0.6636, 0.8289, 0.0006], ["Si", 0.4971, 0.9944, 0.0001], ["Si", 0.6623, 0.3269, 0.999], ["Si", 0.8304, 0.6636, 0.0005], ["Si", 0.8298, 0.1639, 0.9994], ["C", 0.163, 0.6623, 0.0143], ["C", 0.3305, 0.995, 0.0141], ["C", 0.1619, 0.1604, 0.0144], ["C", 0.332, 0.4975, 0.0149], ["C", 0.4963, 0.8278, 0.0142], ["C", 0.4964, 0.3285, 0.0136], ["C", 0.6664, 0.6647, 0.0151], ["C", 0.8307, 0.9979, 0.0138], ["C", 0.6632, 0.162, 0.0141], ["C", 0.8295, 0.4956, 0.0138], ["C", 0.9983, 0.8299, 0.0142], ["C", 0.9985, 0.3298, 0.0142], ["Si", 0.166, 0.6661, 0.0574], ["Si", 0.3327, 0.999, 0.0573], ["Si", 0.1655, 0.1652, 0.0575], ["Si", 0.3333, 0.5, 0.0576], ["Si", 0.4993, 0.8321, 0.0574], ["Si", 0.4995, 0.3322, 0.0571], ["Si", 0.6669, 0.6664, 0.0577], ["Si", 0.833, 0.9999, 0.0572], ["Si", 0.6658, 0.1656, 0.0572], ["Si", 0.8324, 0.4992, 0.0573], ["Si", 1.0, 0.8329, 0.0573], ["Si", 0.9996, 0.3327, 0.0575], ["C", 0.1667, 0.5, 0.0717], ["C", 0.3333, 0.8333, 0.0717], ["C", 0.1667, 1.0, 0.0717], ["C", 0.3333, 0.3333, 0.0717], ["C", 0.5, 0.6667, 0.0717], ["C", 0.5, 0.1667, 0.0717], ["C", 0.6667, 0.5, 0.0717], ["C", 0.8333, 0.8333, 0.0717], ["C", 0.6667, 1.0, 0.0717], ["C", 0.8333, 0.3333, 0.0717], ["C", 0.0, 0.6667, 0.0717], ["C", 0.0, 0.1667, 0.0717], ["Si", 0.1667, 0.5, 0.115], ["Si", 0.3333, 0.8333, 0.115], ["Si", 0.1667, 1.0, 0.115], ["Si", 0.3333, 0.3333, 0.115], ["Si", 0.5, 0.6667, 0.115], ["Si", 0.5, 0.1667, 0.115], ["Si", 0.6667, 0.5, 0.115], ["Si", 0.8333, 0.8333, 0.115], ["Si", 0.6667, 1.0, 0.115], ["Si", 0.8333, 0.3333, 0.115], ["Si", 0.0, 0.6667, 0.115], ["Si", 0.0, 0.1667, 0.115], ["C", 0.1667, 0.6667, 0.1294], ["C", 0.3333, 0.0, 0.1294], ["C", 0.1667, 0.1667, 0.1294], ["C", 0.3333, 0.5, 0.1294], ["C", 0.5, 0.8333, 0.1294], ["C", 0.5, 0.3333, 0.1294], ["C", 0.6667, 0.6667, 0.1294], ["C", 0.8333, 0.0, 0.1294], ["C", 0.6667, 0.1667, 0.1294], ["C", 0.8333, 0.5, 0.1294], ["C", 0.0, 0.8333, 0.1294], ["C", 0.0, 0.3333, 0.1294], ["Si", 0.1667, 0.6667, 0.1725], ["Si", 0.3333, 0.0, 0.1725], ["Si", 0.1667, 0.1667, 0.1725], ["Si", 0.3333, 0.5, 0.1725], ["Si", 0.5, 0.8333, 0.1725], ["Si", 0.5, 0.3333, 0.1725], ["Si", 0.6667, 0.6667, 0.1725], ["Si", 0.8333, 0.0, 0.1725], ["Si", 0.6667, 0.1667, 0.1725], ["Si", 0.8333, 0.5, 0.1725], ["Si", 0.0, 0.8333, 0.1725], ["Si", 0.0, 0.3333, 0.1725], ["C", 1.0, 0.5, 0.1867], ["C", 0.1667, 0.8333, 0.1867], ["C", 0.0, 0.0, 0.1867], ["C", 0.1667, 0.3333, 0.1867], ["C", 0.3333, 0.6667, 0.1867], ["C", 0.3333, 0.1667, 0.1867], ["C", 0.5, 0.5, 0.1867], ["C", 0.6667, 0.8333, 0.1867], ["C", 0.5, 1.0, 0.1867], ["C", 0.6667, 0.3333, 0.1867], ["C", 0.8333, 0.6667, 0.1867], ["C", 0.8333, 0.1667, 0.1867], ["Si", 1.0, 0.5, 0.23], ["Si", 0.1667, 0.8333, 0.23], ["Si", 0.0, 0.0, 0.23], ["Si", 0.1667, 0.3333, 0.23], ["Si", 0.3333, 0.6667, 0.23], ["Si", 0.3333, 0.1667, 0.23], ["Si", 0.5, 0.5, 0.23], ["Si", 0.6667, 0.8333, 0.23], ["Si", 0.5, 1.0, 0.23], ["Si", 0.6667, 0.3333, 0.23], ["Si", 0.8333, 0.6667, 0.23], ["Si", 0.8333, 0.1667, 0.23], ["C", 0.1667, 0.6667, 0.2444], ["C", 0.3333, 0.0, 0.2444], ["C", 0.1667, 0.1667, 0.2444], ["C", 0.3333, 0.5, 0.2444], ["C", 0.5, 0.8333, 0.2444], ["C", 0.5, 0.3333, 0.2444], ["C", 0.6667, 0.6667, 0.2444], ["C", 0.8333, 0.0, 0.2444], ["C", 0.6667, 0.1667, 0.2444], ["C", 0.8333, 0.5, 0.2444], ["C", 0.0, 0.8333, 0.2444], ["C", 0.0, 0.3333, 0.2444], ["H", 0.1667, 0.6667, 0.2688], ["H", 0.3333, 0.0, 0.2688], ["H", 0.1667, 0.1667, 0.2688], ["H", 0.3333, 0.5, 0.2688], ["H", 0.5, 0.8333, 0.2688], ["H", 0.5, 0.3333, 0.2688], ["H", 0.6667, 0.6667, 0.2688], ["H", 0.8333, 0.0, 0.2688], ["H", 0.6667, 0.1667, 0.2688], ["H", 0.8333, 0.5, 0.2688], ["H", 0.0, 0.8333, 0.2688], ["H", 0.0, 0.3333, 0.2688], ["O", 0.1779, 0.3418, 0.6638], ["O", 0.5078, 0.5211, 0.6631], ["N", 0.3433, 0.104, 0.8363], ["Hf", 0.9848, 0.6529, 0.9334], ["Hf", 0.3778, 0.3437, 0.6912], ["Hf", 0.8669, 0.8181, 0.6918], ["O", 0.1623, 0.1582, 0.907], ["O", 0.0427, 0.5881, 0.78], ["O", 0.4849, 0.976, 0.9628], ["O", 0.8787, 0.709, 0.7714], ["O", 0.5185, 0.3289, 0.898], ["O", 0.6856, 0.7036, 0.722], ["O", 0.7051, 0.998, 0.7667], ["O", 0.822, 0.4822, 0.9104], ["O", 0.3518, 0.987, 0.7293], ["O", 0.83, 0.6919, 0.845], ["Hf", 0.6791, 0.0174, 0.6908], ["Hf", 0.6411, 0.9662, 0.8792], ["O", 0.9923, 0.4907, 0.9622], ["O", 0.311, 0.6556, 0.9622], ["O", 0.996, 0.3518, 0.7142], ["Hf", 0.8077, 0.8664, 0.8332], ["O", 0.8371, 0.6693, 0.9624], ["Hf", 0.0046, 0.666, 0.7433], ["O", 0.3106, 0.4755, 0.9092], ["Hf", 0.4771, 0.5883, 0.8164], ["Y", 0.0223, 0.1719, 0.6978], ["O", 0.2152, 0.1801, 0.7152], ["Hf", 0.8142, 0.3501, 0.695], ["O", 0.6389, 0.1334, 0.9019], ["Hf", 0.1725, 0.5148, 0.6942], ["O", 0.3482, 0.1874, 0.6619], ["O", 0.8137, 0.9763, 0.906], ["O", 0.5354, 0.4984, 0.8494], ["Hf", 0.5317, 0.0016, 0.7571], ["O", 0.6637, 0.6415, 0.9029], ["Hf", 0.7889, 0.8102, 0.9321], ["O", 0.4046, 0.8658, 0.7889], ["O", 0.1536, 0.6378, 0.9098], ["Hf", 0.7174, 0.4954, 0.8721], ["O", 0.8063, 0.0537, 0.8507], ["O", 0.4605, 0.4264, 0.7902], ["Hf", 0.4607, 0.1383, 0.8771], ["O", 0.6731, 0.1619, 0.7182], ["Y", 0.6588, 0.5271, 0.7581], ["Hf", 0.3412, 0.1576, 0.746], ["Hf", 0.5035, 0.6749, 0.6956], ["O", 0.67, 0.8346, 0.6637], ["O", 0.8286, 0.5034, 0.7251], ["Hf", 0.1521, 0.9976, 0.9325], ["O", 0.8309, 0.9799, 0.7144], ["O", 0.6665, 0.3205, 0.9618], ["O", 0.502, 0.9939, 0.6634], ["O", 0.0132, 0.0016, 0.8538], ["Hf", 0.3075, 0.8759, 0.8256], ["O", 0.9969, 0.4923, 0.6639], ["O", 0.4849, 0.793, 0.906], ["O", 0.6269, 0.2947, 0.8506], ["O", 0.511, 0.1707, 0.7757], ["Y", 0.3884, 0.3416, 0.9336], ["O", 0.1773, 0.3329, 0.9639], ["O", 0.4978, 0.3401, 0.7258], ["N", 0.8329, 0.1747, 0.6657], ["Hf", 0.0918, 0.4949, 0.8647], ["Hf", 0.1419, 0.0493, 0.8169], ["O", 0.6057, 0.7808, 0.8527], ["O", 0.1774, 0.8496, 0.6621], ["O", 0.3171, 0.9848, 0.9089], ["Hf", 0.1473, 0.4594, 0.9351], ["O", 0.0109, 0.8409, 0.7206], ["O", 0.8359, 0.6704, 0.6618], ["O", 0.6684, 0.8245, 0.9636], ["Hf", 0.7844, 0.2818, 0.9307], ["Hf", 0.4751, 0.6187, 0.884], ["O", 0.1528, 0.6845, 0.84], ["O", 0.1185, 0.8603, 0.8078], ["O", 0.2302, 0.162, 0.7799], ["O", 0.9901, 0.994, 0.6632], ["O", 0.8294, 0.1767, 0.9623], ["Hf", 0.7926, 0.8737, 0.7624], ["O", 0.0834, 0.3158, 0.8502], ["O", 0.7271, 0.4547, 0.7999], ["O", 0.9869, 0.9778, 0.9617], ["Hf", 0.5256, 0.2968, 0.8123], ["O", 0.9037, 0.4877, 0.8518], ["N", 0.3407, 0.5012, 0.7132], ["Hf", 0.3479, 0.8338, 0.9342], ["O", 0.3081, 0.1465, 0.9629], ["O", 0.9791, 0.8182, 0.9129], ["Hf", 0.318, 0.8587, 0.6916], ["O", 0.3305, 0.5831, 0.849], ["O", 0.5009, 0.8525, 0.7168], ["Hf", 0.9976, 0.1579, 0.8807], ["O", 0.6774, 0.3429, 0.6631], ["O", 0.1742, 0.6821, 0.7162], ["O", 0.9326, 0.9738, 0.7957], ["N", 0.6538, 0.7337, 0.7934], ["O", 0.5062, 0.5072, 0.9641], ["N", 0.9853, 0.3326, 0.9054], ["Hf", 0.9454, 0.6256, 0.8141], ["N", 0.1629, 0.8214, 0.9591], ["O", 0.4709, 0.9603, 0.8569], ["N", 0.3383, 0.6843, 0.6666]]}, "definitions": "The barrier for holes is the channel's valence edge less the insulator's, and that for electrons is the insulator's conduction edge less the channel's. By our own rule, the glass's valence edge passes over one filled level for every 20 anions, which in oxides usually puts it 0.2 to 0.7 eV under the highest, and with nitrogen can put it further. Its conduction edge passes over up to as many empty levels that are spread over fewer than ten atoms.", "run_times": ["r²SCAN and HSE06 on the channel's crystal (8 atoms): 8 s on 16 vCPUs (Intel Xeon).", "melt, quench and vibrations of the glass with PET-MAD, 6 runs (100 atoms): 1,628 to 2,664 s each on 4 vCPUs (AMD EPYC).", "r²SCAN relaxation of the glass in the DFT code, 6 runs (100 atoms): 300 to 1,150 s each on 16 vCPUs (Intel Xeon).", "levels of the glass in the DFT code, once with HSE06 and twice with dielectric-dependent PBE0, 6 runs (100 atoms): 595 to 1,118 s each on 16 vCPUs (Intel Xeon).", "melt and quench of the insulator on the channel with PET-MAD, 10 runs (271 atoms): 1,139 to 1,731 s each on 16 vCPUs (AMD EPYC).", "r²SCAN relaxation of the stack in the DFT code, 10 runs (367 atoms): 329 to 711 s each on 16 vCPUs (Intel Xeon)."]}